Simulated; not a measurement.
{"formula": "Ba2MnNbO6", "space_group": "I4/mmm", "property": "band gap", "method": {"name": "HSE06, without phonons or spin–orbit coupling", "program": "dft", "known_error": "In our tests on 44 magnetic insulators of 3d metals, HSE06 missed the measured gap, mostly an edge of absorption, by 0.7 eV on average, and was usually too wide."}, "notes": ["Whether the gap is direct is judged in the zone of the magnetic cell, which is twice as large as the crystal's primitive cell and folds its bands.", "The remaining notes are on the crystal's structure and ground state.", "r²SCAN+U can choose the wrong magnetic order, or give one to a crystal that really has none.", "With a U, an order of the d orbitals can distort a crystal far more than it really does."], "values": {"band_gap_eV": 2.47, "gap_type": "indirect", "least_direct_gap_eV": 2.82, "sizes_of_the_largest_moments_within_atomic_spheres_μB": {"Mn": 3.33}}, "structure": {"cell": {"a": 5.599, "c": 8.59}, "sites": [["Ba", "4d", 0, 0.5, 0.25], ["Mn", "2a", 0, 0, 0], ["Nb", "2b", 0, 0, 0.5], ["O", "4e", 0, 0, 0.2709], ["O", "8h", 0.2457, 0.2457, 0]], "relaxed_in": "r²SCAN+U (U = 1.7 eV on Mn)", "starting_structure": "a calculated one from the Materials Project"}, "ground_state": {"method": "r²SCAN+U", "program": "dft", "energy_above_hull_meV_per_atom": 1, "band_gap_eV": 0.99, "magnetic_order": "antiferromagnetic"}, "notes_on_the_results": {"notes": ["The remaining notes are on the crystal's structure and ground state.", "The crystal's relaxation began in space group Fm-3m with 10 atoms in the primitive cell, and didn't keep that symmetry."]}, "run_times": {"this_property": ["HSE06 single point with band energies (20 atoms, 32 k-points, bands at 4 k-points, spin-polarised): 87 s on 16 vCPUs (Intel Xeon)."]}}